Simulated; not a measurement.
{"fragment": "Mo((CH3)3CN)2(C2H4)Cl", "formula": "MoC10H22N2Cl", "face": "Mo(110)", "about": "Part of a network of reactions for the thermal atomic layer deposition of Mo on itself. The slab was cut from the crystal at rev-vdW-DF2's lattice (a = 3.149 Å), and is 6.7 Å thick, with its lowest 50% of atoms held. In rev-vdW-DF2's tests of this slab with Cl, CO and an adatom, a finer k-mesh than the energies' moved an energy of adsorption by up to 0.03 eV (1.5%), a wider cell (where the site was the same) by 0.02 eV (0.8%), and more held layers by 0.02 eV (0.9%), where the percentages are of those energies' mean size. ", "method": "Plane-wave PAW DFT. rev-vdW-DF2 made the structures and vibrations, from starts that learned potentials proposed, and r²SCAN+rVV10, optB88-vdW and RPBE are single points on those structures. optB88-vdW is close kin to rev-vdW-DF2, so their agreement shows little, and RPBE has no dispersion, so it binds large fragments too weakly. A star marks what is adsorbed. Each fragment is alone in its cell on a clean face, where a film that grows is crowded and rough. Energies are electronic, with no zero-point energy unless they say so. The slab is Mo100, with its lowest 50 atoms held, in a cell of 1.75 nm² by 25 Å, with a dipole correction. Its k-mesh is 2×2 shifted for structures and 3×3 for energies, which are extrapolated from a Gaussian smearing of 0.2 eV. Each energy had a search for lower electronic states. rev-vdW-DF2's also tested for a magnet, and the other methods have spin only where it found one. Free molecules and solids were relaxed in rev-vdW-DF2 too, in cells and meshes of their own, and each method has one cutoff for them and the slab. Atoms count as bonded within 1.22 times the sum of their covalent radii plus 0.1 Å, and hollows of different stacking aren't told apart. Wavenumbers are with the slab held still, so by the reduced mass the stretch of a bond to one of its atoms is too low, by up to about half where that atom is much the lighter.", "search": "The learned potential PET-MAD relaxed 112 starts, which were made by docking it at random sites. It then tried 96 changes to the lowest. Another learned potential relaxed 144 more starts. DFT relaxed 4 of the proposed structures.", "known_errors": ["Against 9 binding energies of H, O and small molecules on Ru, Rh and Ir, derived from measurements, the mean absolute error was 0.33 eV (29% of the mean size) in rev-vdW-DF2, 0.49 (43%) in r²SCAN+rVV10, 0.33 (29%) in optB88-vdW and 0.29 (25%) in RPBE. In rev-vdW-DF2, all of them were too strong. RPBE's error is mostly that of NH₃ and two alkanes, which it binds too weakly or not at all. In rev-vdW-DF2, 7 differences between them of over 0.2 eV (0.61 on average) were 25% off, and 100% had the right sign. So rev-vdW-DF2 missed our pass mark (0.2 eV and 25%, with differences under 50% off and 85% right in sign). Trends between faces are barely tested. No measured case had a halogen, a precursor or a large ligand, or was on Mo or a compound.", "In all 26 whole reactions that were checked against tabulated enthalpies (of metal halides, carbonyls and RuO₄), all four methods put the way from the gaseous precursor to the film too far uphill, by a mean 1.6 to 1.9 eV a molecule (47% to 57% of the mean size). Their spread doesn't show this error, and how it's shared among the steps is unknown.", "A random 75 early fragments were searched again, about three times as hard and from another seed. In rev-vdW-DF2 that found a state over 0.1 eV lower (3% of a mean formation energy) in 6 of them, by at most 0.8 eV. The larger ones among them had had about 50 to 65 starts on PET-MAD, where later ones have 112."], "first_starts_that_became_something_else_on_PET-MAD": {"Mo((CH3)3CN)2(C2H4)* + Cl*": 68, "Mo((CH3)3CN)2(CH2CH)Cl* + H*": 3, "Mo((CH3)3CN)2(CH2CH)* + Cl* + H*": 3, "Mo((CH3)3CN)2(C2H2)Cl* + 2 H*": 2, "others": 5}, "formation_energy_eV": {"reaction": "Mo(solid) + 10 CH4(g) + 2 NH3(g) + HCl(g) → Mo((CH3)3CN)2(C2H4)Cl* + 12.5 H2(g)", "rev-vdW-DF2": 2.61, "r²SCAN+rVV10": 3.1, "optB88-vdW": 2.39, "RPBE": 7.87, "range": "5.48 eV, 137% of their mean size (0.71 eV without RPBE)", "signs": "agree"}, "in_rev-vdW-DF2": {"bonded": "Mo to 4 Mo; C to 2 Mo; C to 3 Mo; H to 1 Mo; N to 1 Mo (×2); Cl to 1 Mo", "bonds_to_the_slab_Å": {"Mo1–Mo(s)": [2.61, 2.72, 2.74, 3.25], "C2–Mo(s)": [2.19, 2.62], "C5–Mo(s)": [2.29, 2.4, 2.62], "H6–Mo(s)": [2.12], "N21–Mo(s)": [1.99], "N35–Mo(s)": [1.99], "Cl36–Mo(s)": [2.59]}, "own_bonds_Å": {"Mo1–C2": 2.6, "Mo1–H3": 2.11, "C2–C5": 1.5, "C5–H6": 1.14, "C8–C12": 1.53, "C12–C13": 1.54, "C12–C17": 1.54, "Mo1–N21": 1.97, "C12–N21": 1.47, "C22–C26": 1.54, "C26–C27": 1.53, "C26–C31": 1.53, "Mo1–N35": 1.94, "C26–N35": 1.47, "Mo1–Cl36": 2.5}, "bader_charge_e": -1.96, "bader_charges_e": {"Mo1": 1.12, "C2": -0.37, "C5": -0.43, "C8": -0.02, "C12": 0.36, "C13": 0.01, "C17": 0.02, "N21": -1.12, "C22": 0.01, "C26": 0.37, "C27": 0.0, "C31": 0.01, "N35": -1.11, "Cl36": -0.63}, "work_function_eV": {"clean": 4.84, "with_it": 3.79}, "d_band_centre_of_the_bonded_atoms_when_clean_eV": -0.2, "largest_move_of_a_slab_atom_Å": 0.23, "wavenumbers_cm-1": "60 65 75 79 91 104 109 128 132 153 182 197 199 203 210 221 226 238 258 264 271 276 283 294 321 331 341 365 371 372 382 387 448 482 495 498 506 516 565 624 657 770 775 872 875 876 893 896 899 912 964 970 976 978 982 1003 1005 1006 1091 1108 1141 1146 1179 1184 1189 1196 1293 1305 1307 1321 1331 1351 1356 1369 1379 1395 1402 1403 1416 1421 1432 1434 1440 1446 1450 1455 2497 2531 2576 2704 2753 2761 2866 2895 2929 2939 2950 2951 2961 2968 2994 2995 3002 3005 3012 3014 3023 3037", "poses_and_their_eV_above_it_on_the_structures_mesh": [["Mo to 4 Mo; C to 2 Mo; C to 3 Mo; H to 1 Mo; N to 1 Mo (×2); Cl to 1 Mo", 0.0], ["Mo to 4 Mo; C to 1 Mo; C to 3 Mo; H to 1 Mo; N to 1 Mo (×2); Cl to 1 Mo", 0.02]], "structure_Å": "Mo1 0.00 0.00 2.18; C2 -1.69 -1.96 1.95; H3 -1.30 -1.49 2.91; H4 -2.81 -1.87 2.13; C5 -1.26 -3.39 1.77; H6 -2.09 -4.12 2.06; H7 -0.40 -3.70 2.39; C8 -3.97 1.26 3.03; H9 -4.16 0.20 2.79; H10 -4.62 1.55 3.87; H11 -4.29 1.91 2.18; C12 -2.49 1.51 3.34; C13 -2.13 0.73 4.62; H14 -2.40 -0.33 4.52; H15 -2.68 1.13 5.49; H16 -1.06 0.80 4.85; C17 -2.25 3.02 3.56; H18 -2.56 3.59 2.66; H19 -2.84 3.39 4.40; H20 -1.19 3.23 3.74; N21 -1.65 1.06 2.22; C22 1.55 1.62 4.60; H23 2.19 1.96 5.43; H24 1.39 0.53 4.73; H25 0.59 2.14 4.67; C26 2.22 1.91 3.24; C27 3.62 1.26 3.22; H28 4.24 1.65 4.05; H29 4.16 1.54 2.29; H30 3.56 0.17 3.30; C31 2.36 3.42 3.08; H32 3.04 3.68 2.23; H33 2.83 3.88 3.96; H34 1.38 3.90 2.91; N35 1.42 1.32 2.16; Cl36 1.69 -1.77 2.69; Mo(s) 1.22 1.16 0.19; Mo(s) 2.00 -1.53 0.13; Mo(s) -1.58 1.10 0.23; Mo(s) -0.72 -1.50 0.03; Mo(s) -3.41 -1.46 0.03; Mo(s) -2.49 -4.11 -0.02; Mo(s) 0.21 -4.10 0.01"}, "doubts": ["Some of these results are doubtful; see the notes after them."], "notes_on_the_results": {"doubts": ["In DFT 2 of its 4 starts didn't stay whole, and the lowest of those became Mo((CH3)3CN)2(C2H4)* + Cl*, so this minimum may be a high and short-lived one, whose energy is no guide to how strongly the face binds it."]}, "run_times": ["a search for a fragment's poses with the learned potential PET-MAD (136 atoms): 1,384 s on 16 vCPUs (AMD EPYC).", "relaxations with a learned potential, and not DFT (136 atoms): 51 s on one shared H100.", "rev-vdW-DF2 relaxation of a slab, 5 runs (100 to 136 atoms): 112 to 1,843 s each on 16 vCPUs (AMD EPYC, Intel Xeon).", "rev-vdW-DF2 single point on a slab, with a search for lower electronic states, 2 runs (100 atoms): 64 to 610 s each on 16 vCPUs (AMD EPYC).", "r²SCAN+rVV10 single point on a slab, with a search for lower electronic states, 2 runs (100 to 136 atoms): 253 to 525 s each on 16 vCPUs (AMD EPYC, Intel Xeon).", "optB88-vdW single point on a slab, with a search for lower electronic states, 2 runs (100 to 136 atoms): 78 to 261 s each on 16 vCPUs (AMD EPYC, Intel Xeon).", "RPBE single point on a slab, with a search for lower electronic states, 2 runs (100 to 136 atoms): 63 to 113 s each on 16 vCPUs (AMD EPYC).", "a run of the DFT code that needed more memory, 2 runs (136 atoms): 400 to 838 s each on 16 vCPUs (Intel Xeon).", "rev-vdW-DF2 single point on a slab, with a search for lower electronic states, 2 runs (136 atoms): 356 to 368 s each on 32 vCPUs (Intel Xeon).", "rev-vdW-DF2 force constants of an adsorbate by finite differences in the DFT code, 6 runs (136 atoms): 1,330 to 2,267 s each on 16 vCPUs (AMD EPYC, Intel Xeon)."]}